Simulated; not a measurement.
{"formula": "NaC3O3", "space_group": "Fddd", "property": "effective masses", "method": {"name": "r²SCAN without spin–orbit coupling or phonons, as the bare bands' conductivity masses, averaged over each edge's carriers at 300 K", "program": "The DFT code and BoltzTraP2 26.3.1", "known_error": "In our tests against HSE06 with spin–orbit coupling, r²SCAN's mean masses were 8% off for the electrons of 12 semiconductors and 13% off for the holes of nine, which were mostly too light."}, "notes": ["A carrier's mass is the harmonic mean over directions.", "The distance to the next band is the least at one k-point, among the states within 0.1 eV of the edge.", "Coordinates of k are in the reciprocal axes of the conventional cell."], "values": {"electron_mass_mₑ": 2.4, "electron_masses_by_direction_mₑ": {"along c": 1.8, "along a": 2.4, "along b": 3.4}, "electron_density_of_states_mass_mₑ": 3.3, "effective_density_of_conduction_states_at_300_K_per_cm3": 1.5e+20, "conduction_bottom_at": "near k = (0, 0.76, 0)", "distance_to_the_next_conduction_band_eV": 0.0, "hole_mass_mₑ": 2.1, "hole_masses_by_direction_mₑ": {"along a": 2.0, "along c": 2.1, "along b": 2.3}, "hole_density_of_states_mass_mₑ": 2.9, "effective_density_of_valence_states_at_300_K_per_cm3": 1.2e+20, "valence_top_at": "near k = (0.44, 0, 0)", "distance_to_the_next_valence_band_eV": 0.3}, "structure": {"origin_choice": 2, "cell": {"a": 7.901, "b": 11.34, "c": 14.253}, "sites": [["Na", "16f", 0.125, 0.2713, 0.125], ["C", "16g", 0.125, 0.125, 0.5216], ["C", "32h", 0.0354, 0.368, 0.9264], ["O", "16g", 0.125, 0.125, 0.4343], ["O", "32h", 0.0781, 0.3568, 0.2814]], "relaxed_in": "r²SCAN", "starting_structure": "a measured one from the Crystallography Open Database"}, "ground_state": {"method": "r²SCAN", "program": "dft", "energy_above_hull_meV_per_atom": 268, "magnetic_order": "none"}, "notes_on_the_results": {"notes": ["The remaining notes are on the crystal's structure and ground state.", "At its size, the gap in r²SCAN is typically 20 to 40% too narrow, by our tests, and can be under half the real one."]}, "run_times": {"this_property": ["r²SCAN single point with band energies, 5 runs (28 atoms, 32 k-points): from 9 s (bands at 40 k-points) to 21 s (bands at 320 k-points) on 16 vCPUs (AMD EPYC), summing to 75 s.", "r²SCAN single point with band energies, 2 runs (28 atoms, 32 k-points): 12 s (bands at 14 k-points) and 13 s (bands at 2 k-points) on 4 vCPUs (AMD EPYC).", "BoltzTraP2, band interpolation and Boltzmann transport (28 atoms, 6 bands, 365 irreducible k-points): 18 s on 4 vCPUs (AMD EPYC).", "Together these used 23 vCPU-minutes."]}}